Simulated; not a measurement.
{"series": "cod* + O* → cyclo[CCH2CH2CHCHCH2CH2CH]* + OH* (cod is 1,5-cyclooctadiene, C8H12), on the clean faces of conductors", "what_changes": "the face", "about": "These values are gathered from the members' own records, and the series may have further members that aren't given here. A pair of members is compared in the methods that have both. The methods disagree on it if two put it in opposite orders, each by more than any stated margin, and it's otherwise too close to tell if one is within that margin. Signs are counted likewise. A percentage is null where the mean size is within the margin. Agreement between methods doesn't show that they're right.", "quantities": [{"quantity": "the reaction's energy, in eV", "methods_and_checks": ["Plane-wave PAW DFT. rev-vdW-DF2 made the structures and vibrations, from starts that learned potentials proposed, and r²SCAN+rVV10, optB88-vdW and RPBE are single points on those structures. optB88-vdW is close kin to rev-vdW-DF2, so their agreement shows little, and RPBE has no dispersion, so it binds large fragments too weakly. A star marks what is adsorbed. Each fragment is alone in its cell on a clean face, where a film that grows is crowded and rough. Energies are electronic, with no zero-point energy unless they say so. Against 9 binding energies of H, O and small molecules on Ru, Rh and Ir, derived from measurements, the mean absolute error was 0.33 eV (29% of the mean size) in rev-vdW-DF2, 0.49 (43%) in r²SCAN+rVV10, 0.33 (29%) in optB88-vdW and 0.29 (25%) in RPBE. In rev-vdW-DF2, all of them were too strong. RPBE's error is mostly that of NH₃ and two alkanes, which it binds too weakly or not at all. In rev-vdW-DF2, 7 differences between them of over 0.2 eV (0.61 on average) were 25% off, and 100% had the right sign. So rev-vdW-DF2 missed our pass mark (0.2 eV and 25%, with differences under 50% off and 85% right in sign). Trends between faces are barely tested. No measured case had a halogen, a precursor or a large ligand, or was on Mo or a compound."], "members": [{"member": "Ir(100)", "rev-vdW-DF2": -0.27, "r²SCAN+rVV10": -0.45, "optB88-vdW": -0.14, "RPBE": -0.13}, {"member": "Ir(111)", "rev-vdW-DF2": -0.17, "r²SCAN+rVV10": -0.17, "optB88-vdW": -0.1, "RPBE": -0.15}, {"member": "Ir(211)", "rev-vdW-DF2": -0.13, "r²SCAN+rVV10": -0.27, "optB88-vdW": 0.0, "RPBE": -0.03}, {"member": "Rh(100)", "rev-vdW-DF2": -0.4, "r²SCAN+rVV10": -0.5, "optB88-vdW": -0.3, "RPBE": -0.35}, {"member": "Rh(211)", "rev-vdW-DF2": -0.33, "r²SCAN+rVV10": -0.44, "optB88-vdW": -0.19, "RPBE": -0.12}, {"member": "Ru(0001)", "rev-vdW-DF2": 0.3, "r²SCAN+rVV10": 0.33, "optB88-vdW": 0.32, "RPBE": 0.33}], "agreement": {"margin": 0.05, "all methods but RPBE": {"on_each_member's_sign": {"agree": 5, "disagree": 0, "too_close_to_tell": 1}, "on_each_pair's_order": {"agree": 11, "disagree": 1, "too_close_to_tell": 3}}, "all methods": {"on_each_member's_sign": {"agree": 5, "disagree": 0, "too_close_to_tell": 1}, "on_each_pair's_order": {"agree": 10, "disagree": 1, "too_close_to_tell": 4}}, "r²SCAN+rVV10 against rev-vdW-DF2": {"on_each_member's_sign": {"agree": 6, "disagree": 0}, "on_each_pair's_order": {"agree": 12, "disagree": 0, "too_close_to_tell": 3}, "mean_difference": -0.0833, "mean_absolute_difference_as_percent_of_the_mean_size": 35.0, "mean_absolute_difference_in_changes_between_members_as_percent_of_their_mean_size": 35.2}, "optB88-vdW against rev-vdW-DF2": {"on_each_member's_sign": {"agree": 5, "disagree": 0, "too_close_to_tell": 1}, "on_each_pair's_order": {"agree": 12, "disagree": 0, "too_close_to_tell": 3}, "mean_difference": 0.0983, "mean_absolute_difference_as_percent_of_the_mean_size": 36.9, "mean_absolute_difference_in_changes_between_members_as_percent_of_their_mean_size": 19.3}, "RPBE against rev-vdW-DF2": {"on_each_member's_sign": {"agree": 5, "disagree": 0, "too_close_to_tell": 1}, "on_each_pair's_order": {"agree": 11, "disagree": 0, "too_close_to_tell": 4}, "mean_difference": 0.0917, "mean_absolute_difference_as_percent_of_the_mean_size": 34.4, "mean_absolute_difference_in_changes_between_members_as_percent_of_their_mean_size": 31.7}}}, {"quantity": "the barrier, as the rise from the reactants to the highest of them, the top and the products, in eV", "methods_and_checks": ["Plane-wave PAW DFT. rev-vdW-DF2 made the structures and vibrations, from starts that learned potentials proposed, and r²SCAN+rVV10, optB88-vdW and RPBE are single points on those structures. optB88-vdW is close kin to rev-vdW-DF2, so their agreement shows little, and RPBE has no dispersion, so it binds large fragments too weakly. A star marks what is adsorbed. Each fragment is alone in its cell on a clean face, where a film that grows is crowded and rough. Energies are electronic, with no zero-point energy unless they say so. Against 15 barriers of small molecules on Ru, Rh, Ir and NiAl, derived from measurements (three are those of functionals that match molecular beams, one of them RPBE), the mean absolute error was 0.41 eV (46% of the mean size) in rev-vdW-DF2, 0.50 (55%) in r²SCAN+rVV10, 0.35 (39%) in optB88-vdW and 0.16 (18%) in RPBE. On average rev-vdW-DF2 put the 7 from the gas 0.56 eV (77%) too low, the 5 splittings on the surface 0.29 eV (31%) too low and the 3 recombinations 0.28 eV (22%) too high. In rev-vdW-DF2, 29 differences between them of over 0.2 eV (0.87 on average) were 58% off, and 86% had the right sign. So rev-vdW-DF2 missed our pass mark (0.2 eV and 25%, with differences under 50% off and 85% right in sign). RPBE met it. Trends between faces are barely tested. No measured case had a halogen, a precursor or a large ligand, or was on Mo or a silicide."], "members": [{"member": "Ir(100)", "rev-vdW-DF2": 0.75, "r²SCAN+rVV10": 0.76, "optB88-vdW": 0.81, "RPBE": 0.86}, {"member": "Ir(111)", "rev-vdW-DF2": 0.96, "r²SCAN+rVV10": 1.04, "optB88-vdW": 1.01, "RPBE": 1.02}, {"member": "Ir(211)", "rev-vdW-DF2": 1.58, "r²SCAN+rVV10": 1.7, "optB88-vdW": 1.62, "RPBE": 1.55}, {"member": "Rh(100)", "rev-vdW-DF2": 0.88, "r²SCAN+rVV10": 0.95, "optB88-vdW": 0.93, "RPBE": 0.92}, {"member": "Rh(211)", "rev-vdW-DF2": 1.13, "r²SCAN+rVV10": 1.17, "optB88-vdW": 1.2, "RPBE": 1.48}, {"member": "Ru(0001)", "rev-vdW-DF2": 1.26, "r²SCAN+rVV10": 1.35, "optB88-vdW": 1.28, "RPBE": 1.28}], "agreement": {"margin": 0.05, "all methods but RPBE": {"on_each_member's_sign": {"agree": 6, "disagree": 0}, "on_each_pair's_order": {"agree": 15, "disagree": 0}}, "all methods": {"on_each_member's_sign": {"agree": 6, "disagree": 0}, "on_each_pair's_order": {"agree": 14, "disagree": 1}}, "r²SCAN+rVV10 against rev-vdW-DF2": {"on_each_member's_sign": {"agree": 6, "disagree": 0}, "on_each_pair's_order": {"agree": 15, "disagree": 0}, "mean_difference": 0.0683, "mean_absolute_difference_as_percent_of_the_mean_size": 6.3, "mean_absolute_difference_in_changes_between_members_as_percent_of_their_mean_size": 13.0}, "optB88-vdW against rev-vdW-DF2": {"on_each_member's_sign": {"agree": 6, "disagree": 0}, "on_each_pair's_order": {"agree": 15, "disagree": 0}, "mean_difference": 0.0483, "mean_absolute_difference_as_percent_of_the_mean_size": 4.4, "mean_absolute_difference_in_changes_between_members_as_percent_of_their_mean_size": 5.7}, "RPBE against rev-vdW-DF2": {"on_each_member's_sign": {"agree": 6, "disagree": 0}, "on_each_pair's_order": {"agree": 14, "disagree": 1}, "mean_difference": 0.0917, "mean_absolute_difference_as_percent_of_the_mean_size": 9.3, "mean_absolute_difference_in_changes_between_members_as_percent_of_their_mean_size": 40.1}}}]}